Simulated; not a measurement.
{"formula": "LaAl3H12", "space_group": "R-3m", "property": "Bader charges", "method": {"name": "r²SCAN, with Bader's analysis of the density", "program": "our DFT code", "known_error": "In our tests on over 100 crystals, our DFT code's and VASP's mean charges of an element differed by 0.01 e in the median, and by about 0.3 e at most, in perchlorates, where our DFT code's match a calculation with all the electrons."}, "notes": ["Sites are numbered by element in the order of the structure's list, and are given only where an element's atoms differ by 0.05 e or more.", "A Bader charge is not an oxidation state: in a salt it's usually smaller, and in an alloy it also counts how the atoms share the space.", "Our own script averages the atoms' charges, and gives any maximum of the density on a bond between two like atoms of a non-metal or metalloid to those atoms.", "The remaining notes are on the crystal's structure and ground state.", "The gap in r²SCAN is typically 20 to 30% too narrow, by our tests."], "values": {"mean_charges_e": {"La": 1.87, "Al": 2.34, "H": -0.74}, "charges_of_unlike_sites_e": {"H1": -0.78, "H2": -0.7}, "mean_basin_volumes_Å3": {"La": 19.5, "Al": 4.9, "H": 11.9}}, "structure": {"cell": {"a": 6.81, "c": 14.786}, "sites": [["La", "3a", 0, 0, 0], ["Al", "9d", 0.5, 0, 0.5], ["H", "18h", 0.117, 0.883, 0.1398], ["H", "18h", 0.1438, 0.8562, 0.7237]], "relaxed_in": "r²SCAN", "starting_structure": "a calculated one from the Alexandria database"}, "ground_state": {"method": "r²SCAN", "program": "our DFT code", "energy_above_hull_meV_per_atom": 50, "magnetic_order": "none"}, "notes_on_the_results": {"notes": ["The basins leave out 10% of the cell, where the density is under 0.001 electrons per bohr³."]}, "run_times": {"this_property": ["Our DFT code, r²SCAN single point with Bader charges (16 atoms, 6×6×6 k-mesh): 26 s on 4 vCPUs (Intel Xeon)."]}}